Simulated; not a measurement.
{"formula": "ThPt", "space_group": "Cmcm", "property": "relaxed structure and formation energy", "method": {"name": "r²SCAN", "program": "our DFT code", "known_error": "On alloys and other crystals with few anions or none in our tests, it missed measured formation enthalpies by 0.05 eV per atom and volumes by 1.5% on average. Its competing phases and elements may have used one too. Put on one zero, their energies agreed within 0.13 meV per atom in nine of ten, but about one magnetic run in fifty ended in another state."}, "notes": ["A learned potential took the relaxation's first steps, and DFT finished it. No distortion of lower symmetry was looked for, except any that an order of spins or orbitals brings, so the crystal may be unstable against one.", "The values with spin–orbit coupling rest on a further run, with no atom moved. All the others leave it out. In our tests on ThN and ThTe, the coupling raised the formation energy by 0.01 eV per atom in our DFT code, but by 0.06 and 0.03 in VASP.", "The hull is built from a list of measured and predicted phases of these elements, in the same method. Most of those were relaxed by a learned potential and then loosely by DFT, which in a few left the potential's cell as it was.", "In our tests the cohesive energies of 22 transition metals missed by 0.4 eV per atom on average, and a compound carries its elements' errors in proportion.", "In our tests the cohesive energies of Th to Cm missed by up to 1 eV per atom.", "The states at the Fermi level are averaged over about 0.1 eV.", "The formation energy is relative to fcc Th and fcc Pt.", "The relaxed crystal is itself among the listed phases, one from the Materials Project.", "Thorium has no stable isotope, so this crystal is radioactive."], "caution": "Some of these results are doubtful; see the notes after them.", "structure": {"cell": {"a": 3.934, "b": 11.284, "c": 4.446}, "sites": [["Th", "4c", 0, 0.136, 0.25], ["Pt", "4c", 0, 0.4037, 0.25]], "relaxed_in": "r²SCAN", "before_relaxation": {"source": "a calculated one from the Materials Project", "space_group": "Cmcm", "cell": {"a": 3.926, "b": 11.306, "c": 4.449}, "sites": [["Th", "4c", 0, 0.1359, 0.25], ["Pt", "4c", 0, 0.4039, 0.25]]}}, "values": {"formation_energy_eV_per_atom": -1.308, "energy_above_hull_meV_per_atom": 0, "cohesive_energy_eV_per_atom": 7.12, "band_gap_eV": 0.0, "states_at_fermi_level_per_eV_per_atom": 0.61, "unenhanced_sommerfeld_coefficient_mJ_per_K2_per_mol_of_atoms": 1.44, "density_g_per_cm3": 14.37, "volume_Å3_per_atom": 24.67, "magnetic_order": "none", "formation_energy_with_spin_orbit_eV_per_atom": -1.311, "band_gap_with_spin_orbit_eV": 0.0, "states_at_fermi_level_with_spin_orbit_per_eV_per_atom": 0.61, "dimensions_of_bonding": 3, "is_polar": false, "nearest_neighbours_Å": {"Th–Pt": 3.0}, "neighbours": {"Th": "7 Pt (4 at 3.00, 1 at 3.02 and 2 at 3.28 Å) and 8 Th (2 at 3.79 and 6 at 3.93 Å)", "Pt": "7 Th (4 at 3.00, 1 at 3.02 and 2 at 3.28 Å) and 2 Pt at 3.11 Å"}, "lowest_mixture_of_other_formulas": [{"formula": "Th3Pt4", "space_group": "R-3", "share_of_atoms": 0.737, "formation_energy_eV_per_atom": -1.307, "structure_is_by_analogy": true}, {"formula": "Th7Pt3", "space_group": "P6_3mc", "share_of_atoms": 0.263, "formation_energy_eV_per_atom": -0.797, "structure_is_from": "the Materials Project"}], "energy_above_that_mixture_meV_per_atom": -135}, "measured": ["Measured: band gap 0 eV (B_f, a metal, no gap)."], "notes_on_the_results": {"notes": ["Another structure of this formula, one built by analogy with a form of ThNi, in space group Pnma, lies 3 meV per atom above the crystal, which counts as a tie, and has nearly the same volume.", "No lower state came from starting with parallel or opposed spins."]}, "run_times": {"relaxation_and_ground_state": ["Our DFT code, r²SCAN single point, 9 runs: from 6 s (4 atoms, 320 k-points, spin-polarised, light settings) to 20 s (8 atoms, 160 k-points, spin-polarised, light settings) on 4 vCPUs (AMD EPYC), summing to 85 s.", "Our DFT code, r²SCAN single point, 2 runs (8 atoms, 192 k-points, spin-polarised, light settings): 9 to 10 s each on 16 vCPUs (AMD EPYC).", "Our DFT code, r²SCAN relaxation (4 atoms, 420 k-points, 6 steps): 16 s on 4 vCPUs (AMD EPYC).", "Our DFT code, r²SCAN relaxation (4 atoms, 2,112 k-points, 6 steps): 17 s on 16 vCPUs (AMD EPYC).", "Our DFT code, r²SCAN single point with band energies (4 atoms, 480 k-points, bands at 358 k-points): 14 s on 4 vCPUs (AMD EPYC).", "Our DFT code, r²SCAN single point with density of states (4 atoms, 1,500 k-points): 17 s on 4 vCPUs (AMD EPYC).", "Our DFT code, r²SCAN+SOC single point with density of states (4 atoms, 1,500 k-points): 24 s on 16 vCPUs (AMD EPYC).", "Together these used 25 vCPU-minutes."]}}